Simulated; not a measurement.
{"formula": "NiRhPtZn", "space_group": "I-4m2", "property": "Bader charges", "method": {"name": "r²SCAN, with Bader's analysis of the density", "program": "our DFT code", "known_error": "In our tests on over 100 crystals, our DFT code's and VASP's mean charges of an element differed by 0.01 e in the median, and by about 0.3 e at most, in perchlorates, where our DFT code's match a calculation with all the electrons."}, "notes": ["A Bader charge is not an oxidation state: in a salt it's usually smaller, and in an alloy it also counts how the atoms share the space.", "Our own script averages the atoms' charges, and gives any maximum of the density on a bond between two like atoms of a non-metal or metalloid to those atoms.", "Electrons between the atoms, as in an electride, count as an atom's unless the density has a maximum there.", "The values leave out spin–orbit coupling.", "The remaining notes are on the crystal's structure and ground state.", "r²SCAN can give a metal moments that are too large, or that the real one lacks, and can choose the wrong order."], "structure": {"cell": {"a": 3.946, "c": 6.821}, "sites": [["Ni", "2a", 0, 0, 0], ["Rh", "2c", 0, 0.5, 0.25], ["Pt", "2d", 0, 0.5, 0.75], ["Zn", "2b", 0, 0, 0.5]], "relaxed_in": "r²SCAN", "starting_structure": "a calculated one from the Alexandria database"}, "values": {"mean_charges_e": {"Ni": 0.35, "Rh": -0.23, "Pt": -0.7, "Zn": 0.57}, "mean_basin_volumes_Å3": {"Ni": 10.3, "Rh": 15.1, "Pt": 17.6, "Zn": 10.0}}, "ground_state": {"method": "r²SCAN", "program": "our DFT code", "energy_above_hull_meV_per_atom": 42, "magnetic_order": "ferromagnetic"}, "run_times": {"this_property": ["Our DFT code, r²SCAN single point with Bader charges (4 atoms, 4,000 k-points, spin-polarised): 1.9 min on 4 vCPUs (AMD EPYC)."]}}